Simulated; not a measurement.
{"reaction": "[Ge(C₂H₄NO₂)(OH)₄]⁻ + C₂H₅NO₂ ⇌ [Ge(C₂H₄NO₂)₂(OH)₃]⁻ + H₂O", "what": "Exchange of hydroxide, oxide or water for C₂H₅NO₂, to give Ge(IV) with 2 × glycinate, at a net charge of −1", "ligand": {"name": "glycinate", "as_a_neutral_molecule": "C₂H₅NO₂", "SMILES_without_its_movable_protons,_and_with_its_donors_numbered": "[NH2:1]CC([O-:2])=[O:3]"}, "about": "An equilibrium in water at 25 °C and infinite dilution, of the sort that decides what wet etches, cleans and polishes dissolve and keep in solution. A complex here has one central atom, and is given in its lowest form found, with whatever number of bound waters that has. Ions and ligands are crossed to fill series, so many of these species would really precipitate, polymerise or react further, or form too slowly to be seen, and none of that is considered.", "series": ["Exchange of hydroxide, oxide or water for C₂H₅NO₂, to give M(IV) with 2 × glycinate, at a net charge of −1", "Exchange of hydroxide, oxide or water for L, with a charge of 0, to give Ge(IV) with 2 × L, at a net charge of −1", "Exchange of hydroxide, oxide or water for C₂H₅NO₂, to give Ge(IV) with n × glycinate, at a net charge of −1", "Exchange of hydroxide, oxide or water for C₂H₅NO₂, to give Ge(IV) with 2 × glycinate, at a net charge of q"], "method": {"solvent": "There are two models of the water, both inside a continuum. The fuller one gives each solute 12 explicit outer waters, beyond any that are bound to its centre. The other has no outer waters. The continuum has no hydrogen bonds, and hydrates small or highly charged ions too weakly, so without outer waters a reaction that neutralises charge is often too favourable by many powers of ten.", "structures": "The learned potential OrbMol-v2, with a cheap continuum and corrections from DFT, searched the number of bound waters, the donors, the protons' places, the shape and the conformation. The lowest forms were then relaxed in B3LYP-D4 by PySCF, in C-PCM water with SMD's radii, with def2-SVP on H to F, def2-TZVP on heavier atoms (less the main groups' f functions), and diffuse functions on N, chalcogens and halogens. They were ranked by their free energy in ωB97M-V, the main method, less 8 kJ/mol for each bound water, which is our estimate of its gain from outer waters. The lowest was given outer waters, as were any close second and any likely form with one or two more bound waters, which may last only among outer ones. The lowest of those was then taken, by that method and the potential's vibrations, or by DFT's own where those were in doubt. It's used in every method. The model with no outer waters uses the form from which that cluster was begun, which needn't be its own lowest. Except under its clusters, a species is described below as it is with no outer waters.", "outer_waters": "The learned potential searched about 250 arrangements of the outer waters on that form, and B3LYP-D4 relaxed the whole of the likeliest cluster in which the solute keeps its protons and ligands. Its vibrations are from one-sided differences of DFT's forces, less the potential's estimate of their anharmonic error. A solute X has the chemical potential of X(H₂O)₁₂, less that of (H₂O)₁₂ at a twelfth of the liquid's concentration. One minimum so stands for the liquid's many arrangements. Bound waters may come off as it relaxes, which leaves more than 12 outer ones, and those further ones are subtracted at water's own chemical potential. The solute's conformation isn't searched again among the waters, so it may keep an inner hydrogen bond that they would really open. A free ligand, or an ion with only water's ligands, usually has the mean of two or three independent searches. Any CCSD(T) value with outer waters is ωB97M-V's, plus what CCSD(T) changes in the reaction without them, in which each proton is for this counted as H₃O⁺ less H₂O. There is none if a species has another form among the waters.", "free_energies": "All methods share the terms for nuclear motion: a rigid rotor with B3LYP-D4's unscaled harmonic vibrations, from differences of its forces, with Grimme's free-rotor entropy for modes under about 100 cm⁻¹. Small imaginary wavenumbers, which waters' nearly free turns often give, count as real. The terms include the spin's multiplicity and the symmetry number, which for a complex and its clusters is that of its donors on the nearest ideal polyhedron, halved if it's chiral and its ligand isn't. A linear complex has the whole molecule's, if that is larger. Other forms, conformers and orbital degeneracy aren't counted. Solutes are at 1 mol/L, and water is the pure liquid.", "energies": "Final energies are single points by PySCF, in the def2-TZVPD basis with density fitting, in SMD's continuum of water at 25 °C, with SMD18's radii for Br and I and at least 2 Å for each metal. Elements past Kr have def2's scalar-relativistic core potentials, and there is no other relativity, no spin–orbit coupling and no counterpoise correction. The second continuum is C-PCM, with 1.2 times the van der Waals radii (1.32 Å for H, and at least 2.4 Å for metals) and no surface tensions. The values in a vacuum are on the same structures. There most ions with two or more negative charges don't bind their last electrons, which only the basis holds in. CCSD(T) is a composite estimate of its basis limit in a vacuum, with ωB97M-V's solvation energy added: Hartree–Fock in quadruple zeta, MP2's correlation extrapolated from triple and quadruple zeta (both by PySCF), and Psi4's DLPNO-CCSD(T) less its local MP2 in triple zeta, with its normal cut-offs, but for a tight one on pairs and looser ones on triples. The bases are jun-cc-pV(n+d)Z for H, B to F and Al to Cl, cc-pwCVnZ for the d block, and aug-cc-pwCVnZ less its highest diffuse shell for the heavier p block, with core potentials from Cu on. The d block's outer cores and the heavier p block's d shells are correlated, and other cores are frozen. On 14 small reactions of ours, the local approximation was 0.014 eV (0.6% of their mean size) from canonical CCSD(T) on average, and at most 0.04 eV (3%), and bound every complex a little too weakly.", "water": "With outer waters, a water molecule's chemical potential is the step from (H₂O)₁₂ to (H₂O)₁₃, by the means of about 16 searches of each. Without them, it's that of one molecule in the continuum, at 55.34 mol/L.", "properties": "Charges, spins and Wiberg's bond orders are of ωB97M-V's orbitals in SMD, in intrinsic atomic orbitals that are built on the free atoms' Hartree–Fock orbitals. The frontier levels are that calculation's too, where the lowest empty one is often a diffuse state, and the dipole is about the centre of mass.", "tests": "Of 464 species that were searched again with twice the starts, 13 came out over 14 kJ/mol lower with outer waters, which is 2.5 powers of ten in a constant, and 13 as much higher. The largest fall was 25 kJ/mol. Of 925 searches of outer waters on ions that had several, 1 ended over 25 kJ/mol above their middle one, or the lower of two. Such a stray is left out, but wouldn't be noticed in a complex with a ligand, which nearly always has only one. In 189 reactions with no outer waters, ωB97M-V/def2-QZVPPD was 2.9 kJ/mol from the main method on average (4.2% of their free energies' mean size). In 189 reactions with no outer waters, ωB97M-V by Psi4 was 0.9 kJ/mol from the main method on average (1.3% of their free energies' mean size).", "runs": "The runs below include those on rival forms, whose warnings needn't apply to the forms that are used."}, "results": [{"model": "with 12 outer waters", "equation": "[Ge(C₂H₄NO₂)(OH)₄]⁻ + C₂H₅NO₂ ⇌ [Ge(C₂H₄NO₂)₂(OH)₃]⁻ + H₂O", "known_error": "We found too few measured constants of this sort to check it. As a rough guide, this is the check of our binding constants. Against 553 binding constants that were measured, or follow from measured constants, ωB97M-V's values with 12 outer waters were 2.5 powers of ten off on average (50% of their mean size), with a mean error of +1.8.", "scatter": "Independent searches of one solute's outer waters scatter by about 6 kJ/mol, which here is a standard deviation of about 1.5 in the value.", "log₁₀ K of exchange": {"ωB97M-V": -3.2, "PBE0-D3(BJ)": -3.1, "r²SCAN-D4": -5.2, "CCSD(T)": -2.9}, "agreement": "The 4 methods agree in sign, and span 2.3, or 72% of ωB97M-V's value. They share the structures and the model of the water, whose errors aren't in that spread."}, {"model": "with no outer waters", "equation": "[Ge(C₂H₄NO₂)(OH)₄]⁻ + C₂H₅NO₂ ⇌ [Ge(C₂H₄NO₂)₂(OH)₃]⁻ + H₂O", "known_error": "We found too few measured constants of this sort to check it. As a rough guide, this is the check of our binding constants. Against 553 binding constants that were measured, or follow from measured constants, ωB97M-V's values with no outer waters were 9.3 powers of ten off on average (185% of their mean size), with a mean error of +9.3.", "log₁₀ K of exchange": {"ωB97M-V": 0.2, "PBE0-D3(BJ)": 0.5, "r²SCAN-D4": -0.3, "LC-ωPBE-D3(BJ)": 0.4, "CCSD(T)": 0.4}, "agreement": "The 5 methods differ in sign, and span 0.8. They share the structures and the model of the water, whose errors aren't in that spread.", "in_another_continuum": {"ωB97M-V in C-PCM": 2.4}}], "free_energy's_parts_kJ_per_mol": {"ωB97M-V energy in a vacuum": -184.3, "ωB97M-V SMD solvation": 161.1, "B3LYP-D4 nuclear motion, with spin and symmetry": 22.3, "total with no outer waters": -0.9, "ωB97M-V change to the model with outer waters": 19.0, "total with 12 outer waters": 18.1}, "species": [{"species": "[Ge(C₂H₄NO₂)(OH)₄]⁻", "spin": "singlet", "coordination_number": 6, "shape": "octahedral", "opposite_each_other": ["OH and OH", "OH and amine N of C₂H₄NO₂", "OH and carboxyl O of C₂H₄NO₂"], "bonds_to_the_centre": [{"donor": "carboxyl O of C₂H₄NO₂", "B3LYP-D4_lengths_Å": [2.033], "ωB97M-V_bond_orders": [0.39]}, {"donor": "amine N of C₂H₄NO₂", "B3LYP-D4_lengths_Å": [2.122], "ωB97M-V_bond_orders": [0.38]}, {"donor": "OH", "B3LYP-D4_lengths_Å": [1.863, 1.863, 1.873, 1.886], "ωB97M-V_bond_orders": [0.61, 0.62, 0.6, 0.59]}], "ωB97M-V_charges_e": {"Ge": 1.65, "C₂H₄NO₂": -0.42, "OH, on average": -0.56}, "most_positive_proton": {"on": "O", "ωB97M-V_charge_e": 0.387, "B3LYP-D4_bond_length_Å": 0.968}, "ωB97M-V_levels_eV": {"highest filled": -10.056, "lowest empty": 0.786}, "ωB97M-V_dipole_D": 9.99, "ωB97M-V_SMD_solvation_energy_kJ_per_mol": -328.8, "CCSD_T1_diagnostic": 0.0146, "B3LYP-D4_zero_point_energy_kJ_per_mol": 325.7, "symmetry_number": 1, "searched": {"relaxations by the learned potential": 352, "constitutions ranked by DFT": 32, "forms that DFT began to relax": 12}, "its_clusters_with_outer_waters": [{"hydrogen_bonds_given_to_the_outer_waters": 4, "hydrogen_bonds_taken_from_them": 9, "ωB97M-V_charge_on_them_e": -0.48, "B3LYP-D4_bonds_to_the_centre_Å": {"carboxyl O of C₂H₄NO₂": [1.989], "amine N of C₂H₄NO₂": [2.086], "OH": [1.873, 1.874, 1.877, 1.896]}, "ωB97M-V_chemical_potential_less_that_with_no_outer_waters_kJ_per_mol": -22.5}]}, {"species": "C₂H₅NO₂", "spin": "singlet", "the_ligands'_movable_protons_are_on": {"amine N": 1}, "most_positive_proton": {"on": "N", "ωB97M-V_charge_e": 0.39, "B3LYP-D4_bond_length_Å": 1.029}, "ωB97M-V_most_negative_donor's_charge_e": -0.76, "ωB97M-V_levels_eV": {"highest filled": -9.966, "lowest empty": 1.012}, "ωB97M-V_dipole_D": 15.44, "ωB97M-V_SMD_solvation_energy_kJ_per_mol": -195.6, "CCSD_T1_diagnostic": 0.016, "B3LYP-D4_zero_point_energy_kJ_per_mol": 213.5, "symmetry_number": 1, "searched": {"relaxations by the learned potential": 264, "constitutions ranked by DFT": 4, "forms that DFT began to relax": 11}, "its_clusters_with_outer_waters": [{"hydrogen_bonds_given_to_the_outer_waters": 3, "hydrogen_bonds_taken_from_them": 3, "ωB97M-V_charge_on_them_e": -0.06, "ωB97M-V_chemical_potential_less_that_with_no_outer_waters_kJ_per_mol": -8.4}, {"hydrogen_bonds_given_to_the_outer_waters": 2, "hydrogen_bonds_taken_from_them": 3, "ωB97M-V_charge_on_them_e": -0.11, "ωB97M-V_chemical_potential_less_that_with_no_outer_waters_kJ_per_mol": -5.4}, {"hydrogen_bonds_given_to_the_outer_waters": 3, "hydrogen_bonds_taken_from_them": 5, "ωB97M-V_charge_on_them_e": -0.12, "ωB97M-V_chemical_potential_less_that_with_no_outer_waters_kJ_per_mol": -6.4}]}, {"species": "[Ge(C₂H₄NO₂)₂(OH)₃]⁻", "spin": "singlet", "coordination_number": 6, "shape": "octahedral", "opposite_each_other": ["OH and amine N of C₂H₄NO₂", "OH and amine N of C₂H₄NO₂", "OH and carboxyl O of C₂H₄NO₂"], "bonds_to_the_centre": [{"donor": "carboxyl O of C₂H₄NO₂", "B3LYP-D4_lengths_Å": [1.989], "ωB97M-V_bond_orders": [0.43]}, {"donor": "amine N of C₂H₄NO₂", "B3LYP-D4_lengths_Å": [2.067, 2.106], "ωB97M-V_bond_orders": [0.45, 0.43]}, {"donor": "OH", "B3LYP-D4_lengths_Å": [1.85, 1.858, 1.865], "ωB97M-V_bond_orders": [0.65, 0.62, 0.62]}], "ωB97M-V_charges_e": {"Ge": 1.63, "C₂H₄NO₂, on average": -0.51, "OH, on average": -0.54}, "most_positive_proton": {"on": "O", "ωB97M-V_charge_e": 0.392, "B3LYP-D4_bond_length_Å": 0.969}, "ωB97M-V_levels_eV": {"highest filled": -9.853, "lowest empty": 0.779}, "ωB97M-V_dipole_D": 14.91, "ωB97M-V_SMD_solvation_energy_kJ_per_mol": -332.6, "CCSD_T1_diagnostic": 0.015, "B3LYP-D4_zero_point_energy_kJ_per_mol": 479.8, "symmetry_number": 0.5, "searched": {"relaxations by the learned potential": 264, "constitutions ranked by DFT": 23, "forms that DFT began to relax": 9}, "B3LYP-D4_harmonic_wavenumbers_cm⁻¹": "30 63 75 131 136 147 161 184 190 209 222 236 238 261 269 282 290 297 307 328 392 474 518 535 551 568 586 594 606 620 729 744 772 880 887 902 907 926 977 985 1076 1079 1158 1176 1198 1206 1314 1334 1359 1362 1381 1412 1428 1453 1548 1558 1616 1685 3065 3090 3152 3158 3277 3459 3526 3527 3802 3803 3804", "B3LYP-D4_atoms_Å": "Ge 0.000 0.000 0.000; N 0.105 -1.765 1.071; C 0.580 -2.845 0.193; C 1.432 -2.260 -0.928; O 1.365 -0.976 -1.069; O 2.121 -2.992 -1.641; H 0.778 -1.643 1.847; H -0.813 -1.979 1.468; H -0.274 -3.358 -0.270; H 1.171 -3.586 0.748; N 1.543 0.762 1.214; C 2.969 0.414 1.045; C 3.350 -0.902 1.736; O 2.515 -1.413 2.535; O 4.491 -1.357 1.473; H 1.433 1.772 1.089; H 1.276 0.575 2.186; H 3.593 1.204 1.493; H 3.213 0.359 -0.022; O -1.195 0.633 1.274; O -1.277 -0.745 -1.136; O 0.271 1.540 -0.988; H -1.402 1.562 1.096; H -2.156 -0.476 -0.831; H -0.275 1.497 -1.787", "its_clusters_with_outer_waters": [{"hydrogen_bonds_given_to_the_outer_waters": 3, "hydrogen_bonds_taken_from_them": 9, "ωB97M-V_charge_on_them_e": -0.54, "B3LYP-D4_bonds_to_the_centre_Å": {"carboxyl O of C₂H₄NO₂": [1.974], "amine N of C₂H₄NO₂": [2.051, 2.088], "OH": [1.86, 1.868, 1.875]}, "ωB97M-V_chemical_potential_less_that_with_no_outer_waters_kJ_per_mol": -19.3}], "the_first_cluster's_B3LYP-D4_atoms_Å": "Ge 0.000 0.000 0.000; N -0.313 -1.429 1.438; C 0.301 -2.715 1.066; C 1.145 -2.570 -0.186; O 1.177 -1.405 -0.732; O 1.769 -3.543 -0.635; H 0.028 -1.136 2.365; H -1.335 -1.557 1.539; H -0.472 -3.470 0.867; H 0.944 -3.091 1.872; N 1.634 0.784 1.037; C 3.016 0.420 0.661; C 3.498 -0.857 1.349; O 2.931 -1.195 2.427; O 4.456 -1.471 0.817; H 1.519 1.793 0.919; H 1.522 0.623 2.042; H 3.700 1.225 0.974; H 3.092 0.318 -0.426; O -1.095 1.152 0.996; O -1.373 -0.723 -1.040; O 0.533 1.204 -1.314; H -1.013 2.062 0.662; H -2.167 -0.175 -0.946; H 0.043 1.021 -2.130; O 3.352 -3.684 3.389; H 3.226 -2.762 3.040; H 2.686 -3.779 4.086; O 7.601 -2.009 -2.310; H 7.972 -1.332 -2.896; H 6.668 -1.716 -2.148; O 5.028 -1.227 -1.840; H 4.822 -1.270 -0.873; H 4.397 -1.860 -2.255; O -3.728 0.535 1.250; H -2.781 0.797 1.117; H -4.170 0.752 0.416; O -0.394 1.651 3.566; H -1.171 1.863 4.104; H -0.746 1.412 2.670; O -3.170 -2.158 1.651; H -3.067 -2.581 0.770; H -3.471 -1.240 1.462; O 2.761 -5.407 1.262; H 2.380 -4.811 0.586; H 2.964 -4.811 2.019; O -2.462 -3.179 -0.872; H -3.141 -3.213 -1.562; H -2.012 -2.300 -0.995; O 0.845 3.925 2.317; H 0.424 3.182 2.796; H 0.527 3.842 1.392; O 0.119 3.726 -0.396; H 0.278 2.855 -0.843; H -0.700 4.072 -0.779; O 0.800 -0.817 4.185; H 0.445 0.092 4.068; H 1.624 -0.851 3.654; O 3.237 -3.077 -2.914; H 2.641 -2.668 -3.560; H 2.671 -3.243 -2.121"}], "run_times": ["a search by a learned potential (OrbMol-v2, with a cheap continuum), with single points and forces by B3LYP-D4 in C-PCM water in PySCF, 2 runs (21 atoms): 447 to 594 s each on 8 vCPUs (AMD EPYC).", "relaxation of the likeliest forms by B3LYP-D4 in C-PCM water, in PySCF, 2 runs (18 to 21 atoms): 226 to 534 s each on 8 vCPUs (AMD EPYC).", "a search by a learned potential (OrbMol-v2, with a cheap continuum), with single points by B3LYP-D4 in C-PCM water in PySCF, 3 runs (3 to 10 atoms): 18 to 89 s each on 8 vCPUs (AMD EPYC, Intel Xeon).", "relaxation of the likeliest forms by B3LYP-D4 in C-PCM water, in PySCF, 3 runs (3 to 10 atoms): 17 to 198 s each on 4 vCPUs (AMD EPYC).", "vibrations by B3LYP-D4 in C-PCM water, in PySCF, 2 runs (3 to 10 atoms): 5 to 87 s each on 4 vCPUs (AMD EPYC).", "def2-TZVPD single points in PySCF, in four functionals in SMD water, and in ωB97M-V also in C-PCM and a vacuum, 7 runs (3 to 21 atoms): 11 to 485 s each on 4 vCPUs (AMD EPYC, Intel Xeon).", "vibrations by B3LYP-D4 in C-PCM water, in PySCF, 2 runs (18 to 25 atoms): 315 to 798 s each on 16 vCPUs (AMD EPYC).", "a search of outer waters by a learned potential (OrbMol-v2, with a cheap continuum), 5 runs (46 to 61 atoms): 670 to 1,175 s each on 32 vCPUs (AMD EPYC, Intel Xeon).", "relaxation with outer waters by B3LYP-D4 in C-PCM water, in PySCF, 4 runs (46 to 54 atoms): 357 to 733 s each on 16 vCPUs (AMD EPYC).", "vibrations with outer waters by B3LYP-D4 in C-PCM water, in PySCF, 8 runs (46 to 61 atoms): 1,447 to 6,046 s each on 32 vCPUs (AMD EPYC, Intel Xeon).", "def2-TZVPD single points in PySCF, in three functionals in SMD water, 2 runs (54 to 61 atoms): 679 to 964 s each on 32 vCPUs (AMD EPYC).", "def2-TZVPD single points in PySCF, in three functionals in SMD water, 3 runs (46 atoms): 569 to 579 s each on 16 vCPUs (AMD EPYC).", "a search by a learned potential (OrbMol-v2, with a cheap continuum), with single points and forces by B3LYP-D4 in C-PCM water in PySCF (28 atoms): 831 s on 16 vCPUs (AMD EPYC).", "relaxation of the likeliest forms by B3LYP-D4 in C-PCM water, in PySCF (28 atoms): 550 s on 16 vCPUs (AMD EPYC).", "def2-TZVPD single points in PySCF, in four functionals in SMD water, and in ωB97M-V also in C-PCM and a vacuum, 3 runs (25 atoms): 532 to 709 s each on 8 vCPUs (AMD EPYC, Intel Xeon).", "relaxation with outer waters by B3LYP-D4 in C-PCM water, in PySCF (61 atoms): 928 s on 32 vCPUs (AMD EPYC)."]}